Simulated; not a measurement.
{"formula": "CsI", "space_group": "Pm-3m", "property": "the optical frequencies, with the atoms that move in each", "method": {"name": "lattice dynamics at Γ, starting from the crystal as relaxed in vdW-DF3-opt2", "program": "VASP 6.6.1", "run_in": "vdW-DF3-opt2", "as_run": ["VASP calculated the vibrations at Γ from displacements in vdW-DF3-opt2, for the relaxed crystal."], "in_general": "The harmonic frequencies at the zone centre of the primitive cell are calculated in the ground state's own method and magnetic order, for a metal or an insulator. They leave out the longitudinal shift, anharmonicity and the rest of the zone, so they can't show that a crystal is stable. Against 15 or more crystals' measurements, r²SCAN's and HSE06's highest frequency was typically 2 or 3% off, more if soft. Our DFT code gives the force constants, or VASP the forces on displaced atoms, from which our own scripts take them. The scripts impose the crystal's symmetry and the acoustic sum rule, and find the modes."}, "notes": ["VASP calculated the vibrations at Γ from displacements in vdW-DF3-opt2, for the relaxed crystal."], "structure": {"cell": {"a": 4.512}, "sites": [["Cs", "1a", 0, 0, 0], ["I", "1b", 0.5, 0.5, 0.5]], "relaxed_in": "vdW-DF3-opt2", "starting_structure": "a measured one from the Crystallography Open Database"}, "values": {"lowest_optical_vibration_at_Γ_in_cm⁻¹": 65, "highest_vibration_at_Γ_without_the_longitudinal_shift_in_cm⁻¹": 65}, "notes_on_the_results": {"notes": ["Optical vibrations at Γ in cm⁻¹: 65 (×3). Its kinetic energy is 51% I and 49% Cs. In a polar crystal these are the transverse frequencies.", "Each element's frequency in cm⁻¹, if one of its atoms moved in every primitive cell, all in step, with the other atoms held, as a root mean square over sites and directions: Cs 46 and I 47. The root mean square of all the frequencies at Γ, with the three acoustic ones as zero, is 46 cm⁻¹."]}, "run_times": {"this_calculation": ["VASP, vdW-DF3-opt2 forces in one displaced cell for Γ phonons, 2 runs (2 atoms, 5×5×5 k-mesh): 26 to 51 s each on 16 vCPUs."]}}